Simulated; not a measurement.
{"formula": "YFe4P12", "space_group": "Im-3", "property": "Bader charges", "method": {"name": "r²SCAN, with Bader's analysis of the density", "program": "our DFT code", "known_error": "In our tests on over 100 crystals, our DFT code's and VASP's mean charges of an element differed by 0.01 e in the median, and by about 0.3 e at most, in perchlorates, where our DFT code's match a calculation with all the electrons."}, "notes": ["A Bader charge is not an oxidation state: in a salt it's usually smaller, and in an alloy it also counts how the atoms share the space.", "Our own script averages the atoms' charges, and gives any maximum of the density on a bond between two like atoms of a non-metal or metalloid to those atoms.", "Electrons between the atoms, as in an electride, count as an atom's unless the density has a maximum there.", "The remaining notes are on the crystal's structure and ground state.", "r²SCAN puts the magnetic metals Cr, Fe and Co too low in energy beside many of their compounds, so one that has been made can seem unstable, most of all where that element is among its competing phases."], "structure": {"cell": {"a": 7.757}, "sites": [["Y", "2a", 0, 0, 0], ["Fe", "8c", 0.25, 0.25, 0.25], ["P", "24g", 0, 0.1499, 0.3521]], "relaxed_in": "r²SCAN", "starting_structure": "a calculated one from the Materials Cloud three-dimensional crystals database, as copied in the data set Massive Atomic Diversity"}, "values": {"mean_charges_e": {"Y": 1.85, "Fe": 0.26, "P": -0.24}, "mean_basin_volumes_Å3": {"Y": 13.7, "Fe": 10.0, "P": 15.0}}, "ground_state": {"method": "r²SCAN", "program": "our DFT code", "energy_above_hull_meV_per_atom": 31, "magnetic_order": "none"}, "run_times": {"this_property": ["Our DFT code, r²SCAN single point with Bader charges (17 atoms, 8×8×8 k-mesh): 47 s on 4 vCPUs (AMD EPYC)."]}}